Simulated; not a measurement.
{"formula": "In2MoSbO8", "space_group": "Cmmm", "property": "phonon spectrum", "method": {"name": "harmonic phonons by finite displacements in r²SCAN+U", "program": "The DFT code for the forces and phonopy 4.13 for the interpolation, with our own scripts for the force constants and sums", "known_error": "In our tests of r²SCAN on magnetic insulators, mostly with a U, the highest optical frequency at Γ, without any longitudinal shift, was typically 1% from the measured one and at worst 35% (17 crystals), and the entropy, which lacks the spins' part, up to 22% too low (4)."}, "notes": ["The force constants are from frozen waves at 8 distinct wavevectors, on a superlattice that is at least 9 Å across.", "Its magnetic state has less symmetry than its space group, as has any distortion that comes with it, which can split modes, and where it makes two kinds of one named point, the softer is listed.", "The LO–TO splitting is from Born charges and ε∞ found by perturbation theory with PBEsol+U, on the crystal as relaxed in PBEsol+U, with a U of 4.38 eV on Mo, so the longitudinal modes and the highest frequency are less sure than the rest.", "The optical frequencies at Γ are without the shift of the longitudinal modes.", "On a superlattice under 10 Å across the displacements may be off by 5% or more, since it has few of the long waves on which they rest.", "The sums over the modes are given whether or not the crystal survives to each temperature, and leave out anharmonicity, thermal expansion and the spins' part.", "An instability between the calculated wavevectors could be missed, as could a weak one to a uniform strain.", "The Debye temperature is that of a Debye spectrum with the same mean frequency, and can lie far from the usual one, which rests on the sound waves.", "The dispersion's lines are in the reciprocal axes of the conventional cell, and run from Γ up to the wave that doubles the primitive cell. A point with * is interpolated, which is least sure for the lowest branches, and can make a real mode imaginary. At ζ = 0 the longitudinal modes have their shift for that direction. On a superlattice under 10 Å across, a low mode with * can be off by half or more, as one was in our test of HfVGe. The moments make some equivalent directions unlike. Each line is only one of those, and its indices don't say which.", "Wavevectors q are in the reciprocal axes of the conventional cell.", "The values leave out spin–orbit coupling.", "The remaining notes are on the crystal's structure and ground state.", "The gap in r²SCAN+U may be too narrow, but a U on Mo or W can also open a gap in a crystal that is really a metal.", "r²SCAN+U can choose the wrong magnetic order, or give one to a crystal that really has none.", "A U can give moments to a compound with one d electron that really has none, as it does the metal SrVO₃, and VO₂, whose ions really pair."], "structure": {"cell": {"a": 6.654, "b": 6.857, "c": 6.404}, "sites": [["In", "4k", 0, 0, 0.2505], ["Mo", "2b", 0.5, 0, 0], ["Sb", "2c", 0.5, 0, 0.5], ["O", "4g", 0.2155, 0, 0], ["O", "4h", 0.2077, 0, 0.5], ["O", "8n", 0, 0.3176, 0.2501]], "relaxed_in": "r²SCAN+U (U = 2.7 eV on Mo)", "starting_structure": "a calculated one from the Alexandria database"}, "values": {"has_imaginary_modes": false, "highest_frequency_cm-1": 813, "optical_frequencies_at_gamma_cm-1": [113, 116, 124, 145, 145, 201, 209, 226, 227, 258, 264, 270, 301, 304, 333, 358, 368, 389, 433, 466, 474, 495, 495, 528, 531, 569, 570, 570, 600, 660, 663, 722, 785], "highest_longitudinal_frequency_at_gamma_cm-1": 805, "frequencies_at_zone_boundary_cm-1": {"q = (1, 0, 0)": [65, 69, 82, 94, 114, 121, 158, 188, 193, 214, 222, 227, 241, 263, 281, 285, 310, 331, 342, 384, 418, 435, 481, 483, 487, 493, 496, 502, 529, 544, 587, 660, 674, 698, 746, 801], "q = (0, 0, 1/2)": [79, 83, 93, 95, 167, 179, 187, 188, 190, 201, 210, 214, 225, 237, 241, 254, 319, 329, 357, 368, 417, 471, 481, 494, 497, 524, 549, 553, 554, 599, 609, 643, 647, 663, 745, 772], "q = (1, 0, 1/2)": [85, 88, 95, 103, 177, 186, 190, 193, 198, 199, 202, 215, 237, 251, 276, 278, 296, 324, 348, 362, 410, 436, 480, 481, 489, 493, 503, 505, 534, 561, 564, 659, 678, 691, 760, 786], "q = (1/2, 1/2, 0)": [87, 114, 117, 132, 132, 144, 147, 166, 187, 188, 200, 201, 252, 269, 286, 288, 312, 338, 356, 376, 384, 456, 472, 475, 481, 485, 495, 526, 536, 590, 624, 660, 676, 701, 769, 794], "q = (1/2, 1/2, 1/2)": [126, 130, 134, 135, 147, 153, 155, 160, 187, 212, 232, 235, 251, 252, 255, 265, 316, 329, 338, 346, 422, 435, 468, 480, 484, 494, 510, 510, 546, 580, 636, 646, 699, 728, 747, 762]}, "dispersion_cm-1": {"(ζ, 0, 0)": {"ζ = 0": [0, 0, 0, 113, 116, 124, 145, 145, 201, 226, 227, 258, 264, 266, 270, 301, 304, 333, 368, 387, 389, 433, 466, 474, 495, 528, 531, 569, 570, 570, 589, 601, 660, 722, 785, 805], "ζ = 1/2*": [60, 82, 116, 120, 138, 153, 165, 166, 176, 198, 201, 214, 252, 280, 287, 294, 313, 334, 345, 367, 398, 464, 478, 480, 480, 483, 509, 530, 555, 576, 595, 668, 670, 703, 759, 813], "ζ = 1": [65, 69, 82, 94, 114, 121, 158, 188, 193, 214, 222, 227, 241, 263, 281, 285, 310, 331, 342, 384, 418, 435, 481, 483, 487, 493, 496, 502, 529, 544, 587, 660, 674, 698, 746, 801]}, "(0, ζ, 0)": {"ζ = 0": [0, 0, 0, 113, 116, 124, 145, 146, 209, 224, 227, 254, 258, 264, 301, 304, 305, 333, 358, 368, 389, 433, 469, 474, 495, 495, 528, 531, 570, 570, 601, 660, 663, 685, 722, 785], "ζ = 1/2*": [48, 65, 104, 116, 131, 138, 152, 156, 182, 203, 217, 228, 251, 261, 290, 295, 304, 342, 346, 382, 406, 434, 455, 467, 482, 495, 508, 537, 538, 580, 586, 661, 662, 703, 733, 800], "ζ = 1": [65, 69, 82, 94, 114, 121, 158, 188, 193, 214, 222, 227, 241, 263, 281, 285, 310, 331, 342, 384, 418, 435, 481, 483, 487, 493, 496, 502, 529, 544, 587, 660, 674, 698, 746, 801]}, "(0, 0, ζ)": {"ζ = 0": [0, 0, 0, 113, 116, 138, 145, 145, 201, 209, 226, 227, 258, 264, 270, 301, 304, 333, 358, 389, 433, 466, 474, 493, 495, 528, 531, 569, 570, 570, 601, 628, 660, 663, 722, 785], "ζ = 1/4*": [42, 54, 101, 109, 114, 133, 174, 182, 202, 202, 220, 223, 229, 238, 261, 306, 308, 331, 347, 382, 437, 449, 489, 491, 495, 526, 540, 553, 565, 594, 602, 635, 654, 663, 733, 780], "ζ = 1/2": [79, 83, 93, 95, 167, 179, 187, 188, 190, 201, 210, 214, 225, 237, 241, 254, 319, 329, 357, 368, 417, 471, 481, 494, 497, 524, 549, 553, 554, 599, 609, 643, 647, 663, 745, 772]}}, "density_of_states": {"bin_width_cm-1": 50, "percent_of_modes": [0, 4, 11, 11, 11, 7, 8, 4, 4, 11, 8, 4, 4, 5, 3, 4, 0]}, "mean_frequency_cm-1": 372, "mean_frequency_by_element_cm-1": {"In": 179, "Mo": 251, "Sb": 231, "O": 453}, "debye_temperature_of_the_mean_frequency_K": 714, "widest_gap_cm-1": 0, "zero_point_energy_meV_per_atom": 69.2, "vibrational_free_energy_meV_per_atom": {"50 K": 69, "100 K": 68, "200 K": 60, "298 K": 44, "600 K": -39, "1000 K": -203}, "vibrational_entropy_J_per_K_mol_atoms": {"50 K": 1.0, "100 K": 4.2, "200 K": 11.7, "298 K": 18.4, "600 K": 33.2, "1000 K": 45.3}, "isochoric_heat_capacity_J_per_K_mol_atoms": {"50 K": 2.5, "100 K": 7.3, "200 K": 14.6, "298 K": 18.7, "600 K": 23.0, "1000 K": 24.2}, "isochoric_specific_heat_at_298_K_J_per_g_K": 0.39, "mean_on_site_force_constant_N_per_m": {"In": 279, "Mo": 466, "Sb": 527, "O": 225}, "rms_displacement_along_one_axis_at_298_K_Å": {"In": 0.062, "Mo": 0.057, "Sb": 0.055, "O": 0.077}, "rms_displacement_along_one_axis_at_0_K_Å": {"In": 0.032, "Mo": 0.031, "Sb": 0.029, "O": 0.054}, "rms_displacement_by_axis_at_298_K_Å": {"In": {"a": 0.066, "b": 0.065, "c": 0.053}, "Mo": {"a": 0.053, "b": 0.063, "c": 0.054}, "Sb": {"a": 0.051, "b": 0.062, "c": 0.052}, "O": {"a": 0.076, "b": 0.088, "c": 0.066}}}, "ground_state": {"method": "r²SCAN+U", "program": "dft", "energy_above_hull_meV_per_atom": 6, "magnetic_order": "antiferromagnetic"}, "notes_on_the_results": {"notes": ["The zone's boundary is listed only where a wave doubles the cell. The softest mode there has 49% of its kinetic energy on In, 21% on Sb, 18% on Mo and 12% on O, and moves the atoms mostly along a.", "The spectrum has no gap wider than 6 cm⁻¹.", "The forces are those of its calculated antiferromagnetic order at 0 K."]}, "run_times": {"this_property": ["r²SCAN+U single point, 102 runs (spin-polarised): from 19 s (24 atoms, 96 k-points) to 55 s (48 atoms, 48 k-points) on 16 vCPUs (AMD EPYC), summing to 63 min.", "PBEsol+U single point, 4 runs (24 atoms, spin-polarised): from 9 s (16 k-points, light settings) to 19 s (32 k-points) on 4 vCPUs (AMD EPYC), summing to 58 s.", "PBEsol+U single point (24 atoms, 128 k-points, spin-polarised): 15 s on 16 vCPUs (AMD EPYC).", "PBEsol+U search for the lowest filling of the orbitals, 2 runs (24 atoms, 12 k-points, spin-polarised, light settings): 6 to 29 s each on 4 vCPUs (AMD EPYC).", "PBEsol+U relaxation (24 atoms, 32 k-points, spin-polarised, 6 steps): 13 s on 16 vCPUs (AMD EPYC).", "PBEsol+U single point with band energies, 2 runs (24 atoms, 128 k-points, spin-polarised): 18 s (bands at 5 k-points) and 32 s (bands at 93 k-points) on 16 vCPUs (AMD EPYC).", "PBEsol+U DFPT permittivity and Born charges with their ground state (24 atoms, 54 k-points, further k-points of its own for the field's response, spin-polarised): 27 s on 16 vCPUs (AMD EPYC).", "phonopy, phonon spectrum and thermal properties from given force constants (12 atoms): 3 s on 4 vCPUs (AMD EPYC).", "phonopy, phonon density of states from given force constants (12 atoms): 2 s on 4 vCPUs (AMD EPYC).", "phonopy, phonon dispersion from given force constants (12 atoms): 1 s on 4 vCPUs (AMD EPYC).", "Together these used 17 vCPU-hours."]}}